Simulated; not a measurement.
{"formula": "Ca2IrSn2", "space_group": "C2/m", "property": "Mössbauer parameters", "of": {"nucleus": "119Sn"}, "method": {"name": "r²SCAN", "program": "dft", "known_error": "In our tests its isomer shifts missed 27 measured ones by 0.12 mm/s on average, and its splittings were typically a quarter off, and too large for tin(II)."}, "notes": ["The parameters are for atoms at rest. Velocities are for the γ ray of 23.87 keV. The splitting has the sign of eQVzz, for the excited level's tabulated quadrupole moment Q of −132 mb (Stone, IAEA, INDC(NDS)-0833, 2021). A site's number counts its element's sites in the structure's order.", "The isomer shift is against CaSnO₃ or SnO₂, from the density at the nucleus by a straight line that is fitted to the measured shifts of 27 sites. How well it ranks similar crystals hasn't been tested.", "Spin–orbit coupling is left out, which can move the gradients at and beside Ir and Sn. In our tests it moved some heavy elements' by next to nothing, and Bi's in Bi₂Se₃ by over half."], "structure": {"cell": {"a": 11.152, "b": 4.575, "c": 11.128, "beta": 116.39}, "sites": [["Ca", "4i", 0.0042, 0, 0.1688], ["Ca", "4i", 0.1871, 0, 0.6172], ["Ir", "4i", 0.2818, 0, 0.1631], ["Sn", "4i", 0.3336, 0, 0.9442], ["Sn", "4i", 0.4814, 0, 0.622]], "relaxed_in": "r²SCAN", "starting_structure": "a calculated one from the Open Quantum Materials Database"}, "values": {"sites": {"Sn1": {"isomer_shift_mm_per_s": 1.82, "quadrupole_splitting_mm_per_s": 1.52, "Vzz_1e21_V_per_m2": -17.1, "asymmetry": 0.69, "Vzz_axis": "along b"}, "Sn2": {"isomer_shift_mm_per_s": 1.9, "quadrupole_splitting_mm_per_s": -1.14, "Vzz_1e21_V_per_m2": 12.9, "asymmetry": 0.62, "Vzz_axis": "towards a neighbouring Sn"}}, "mean_isomer_shift_mm_per_s": 1.86}, "ground_state": {"method": "r²SCAN", "program": "dft", "energy_above_hull_meV_per_atom": 2, "magnetic_order": "none"}, "notes_on_the_results": {"notes": ["By Löwdin's projections, Sn1's valence shell holds 1.43 s and 2.88 p electrons, of which the p orbital along the axis of Vzz holds 1.05 electrons, and the two across it 0.92 each on average; Sn2's valence shell holds 1.42 s and 3.22 p electrons, of which the p orbital along the axis of Vzz holds 0.92 electrons, and the two across it 1.15 each on average. These counts move charge from anions to cations, so they compare only between sites with like neighbours, and to about 0.03 electron. In our tests such counts followed large changes of a gradient, but not always those of about 10%. In a few test crystals an s electron was worth about +3.6 mm/s of shift, and a p electron −0.4."]}, "run_times": {"this_property": ["r²SCAN single point with electric field gradients, 2 runs (10 atoms): 22 s (864 k-points) and 37 s (1,620 k-points) on 16 vCPUs (AMD EPYC).", "r²SCAN single point (10 atoms, 450 k-points): 19 s on 16 vCPUs (AMD EPYC).", "Together these used 21 vCPU-minutes."]}}